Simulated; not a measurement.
{"formula": "TlUOBr4", "space_group": "C2/m", "property": "band gap", "method": {"name": "HSE06, without phonons or spin–orbit coupling", "program": "dft", "known_error": "We have no test on such magnets, and in our tests on four magnetic dioxides of actinides HSE06 missed the measured gap by 0.3 eV on average."}, "notes": ["Whether the gap is direct is judged in the zone of the magnetic cell, which is twice as large as the crystal's primitive cell and folds its bands.", "Spin–orbit coupling, which is left out, splits a partly filled f shell, and may change this gap markedly.", "The remaining notes are on the crystal's structure and ground state.", "A partly filled 5f shell has several states in r²SCAN, and a calculation can end in one that is up to 0.1 eV per atom above the lowest, with another gap and another ranking of the magnetic orders.", "The ground state's moments on uranium are the spins alone, without the orbital moments that spin–orbit coupling brings. The real moments on uranium, and their order, may be quite different, or they may vanish.", "r²SCAN puts the filled 5f levels of uranium too high and the empty ones too low, so the real gap may be much wider than r²SCAN's, as it was by 1.5 to 2 eV in our tests of three dioxides.", "r²SCAN+rVV10 can choose the wrong magnetic order, or give one to a crystal that really has none."], "structure": {"cell": {"a": 13.406, "b": 4.106, "c": 7.941, "beta": 107.49}, "sites": [["Tl", "2a", 0, 0, 0], ["U", "2d", 0, 0.5, 0.5], ["O", "2c", 0, 0, 0.5], ["Br", "4i", 0.3514, 0, 0.1764], ["Br", "4i", 0.3539, 0, 0.6767]], "relaxed_in": "r²SCAN+rVV10", "starting_structure": "a calculated one, made by putting other elements into a structure from the Materials Project or the Crystallography Open Database and relaxing it with the learned potential PET-OMat"}, "values": {"band_gap_eV": 2.74, "gap_type": "indirect", "least_direct_gap_eV": 2.78, "band_gap_with_spin_orbit_eV": null}, "ground_state": {"method": "r²SCAN+rVV10", "program": "dft", "energy_above_hull_meV_per_atom": 0, "band_gap_eV": 1.51, "band_gap_with_spin_orbit_eV": 1.26, "magnetic_order": "antiferromagnetic"}, "notes_on_the_results": {"notes": ["HSE06 with spin–orbit coupling isn't set up here for magnets. The change that the coupling makes in r²SCAN+rVV10 would leave a gap of 2.49 eV, but what it does to this partly filled shell there needn't hold in HSE06."]}, "run_times": {"this_property": ["HSE06 single point with band energies, 2 runs (14 atoms, 3×3×3 k-mesh, bands at 7 k-points, spin-polarised): 8.8 to 10 min each on 16 vCPUs (AMD EPYC).", "PBEsol+U single point, 2 runs (14 atoms, 8 k-points, spin-polarised): 16 to 17 s each on 4 vCPUs (AMD EPYC).", "PBEsol+U search for the lowest filling of the orbitals (14 atoms, 8 k-points, spin-polarised, light settings): 42 s on 4 vCPUs (AMD EPYC).", "Together these used 5.2 vCPU-hours."]}}